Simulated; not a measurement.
{"formula": "CaZn7O8", "space_group": "P3m1", "property": "surface energy and band edges", "of": {"face": "(1 0 -1 0)", "terminations": ["Zn2O, with O at 0.14 Å beneath it as cut", "CaZnO2, with Zn2O2 at 1.01 Å beneath it as cut"]}, "method": {"name": "r²SCAN on a slab, with HSE06 for the band edges that are marked so", "program": "dft", "known_error": "In our tests on ten faces, ionisation energies were on average 0.4 eV off in HSE06 and 0.8 in r²SCAN, and up to 1.1 and 1.7 too low (MgO), and seven faces' affinities 0.3 and 0.4 eV off on average, and up to 0.9 and 1.2; the surface energy is untested."}, "notes": ["The band edges are the crystal's own, and leave out the face's states in the gap, which either side may hold.", "The cut breaks 8.7 Zn–O (1.99 to 2.00 Å) and 2.9 Ca–O (2.17 Å) bonds per nm², for the two new faces together.", "The slab's two sides differ, so its energy and stress are their means, and any pair of numbers is in the order of the terminations.", "The slab is bare and stoichiometric. A learned potential (PET-OMat) chose its cut and starting positions, from which r²SCAN relaxed it, with its middle held. A reconstruction may have been missed.", "The remaining notes are on the crystal's structure and ground state.", "The gap of an oxide of Zn, Cd, In or tetravalent Sn in r²SCAN is often half the real one."], "caution": "Some of these results are doubtful; see the notes after them.", "values": {"mean_surface_energy_J_per_m2": 0.91, "ionisation_energy_eV": [6.54, 4.2], "electron_affinity_eV": [4.99, 2.64], "ionisation_energy_hse06_eV": [7.34, 5.02], "electron_affinity_hse06_eV": [4.52, 2.2], "filled_surface_states_above_valence_top_eV": 0.52, "mean_tensile_surface_stress_averaged_over_directions_N_per_m": -0.4, "outer_atoms_move_out_from_slab_middle_A": [{"Zn": {"least": -0.47, "greatest": -0.34}, "O": -0.2}, {"Zn": -0.59, "Ca": 0.26, "O": {"least": -0.18, "greatest": 0.01}}]}, "structure": {"cell": {"a": 6.603, "c": 5.249}, "sites": [["Ca", "1a", 0, 0, 0], ["Zn", "1b", "1/3", "2/3", 0.4979], ["Zn", "3d", 0.5001, 0.4999, 0.9969], ["Zn", "3d", 0.8285, 0.1715, 0.5015], ["O", "1a", 0, 0, 0.4311], ["O", "1b", "1/3", "2/3", 0.88], ["O", "3d", 0.4987, 0.5013, 0.3769], ["O", "3d", 0.8196, 0.1804, 0.8735]], "relaxed_in": "r²SCAN", "starting_structure": "a calculated one, made by putting other elements into a structure from the Materials Project or the Crystallography Open Database and relaxing it with the learned potential PET-OMat", "slab": {"atoms": 48, "thickness_A": 17.2, "surface_cell": {"a": 5.25, "b": 6.6, "gamma": 90.0}}}, "ground_state": {"method": "r²SCAN", "program": "dft", "energy_above_hull_meV_per_atom": 39, "magnetic_order": "none"}, "notes_on_the_results": {"notes": ["The surface stress isn't converged with thickness: a thinner slab gives -0.1 N/m."]}, "run_times": {"this_property": ["The learned potential PET-OMat, first guess at the structure, which DFT may not use (16 atoms): 11 s on 4 vCPUs (Intel Xeon).", "The learned potential PET-OMat, screening and relaxations of candidate slabs, 4 runs (at most 128 atoms): from 2.4 min (1 face) to 5.5 min (13 faces) on 16 vCPUs (AMD EPYC), summing to 15 min.", "r²SCAN single point, 22 runs: from 14 s (32 atoms, 42 k-points) to 25 min (160 atoms, 35 k-points, cell with vacuum) on 16 vCPUs (AMD EPYC), summing to 70 min.", "r²SCAN single point, 5 runs: from 16 s (16 atoms, 64 k-points) to 36 s (32 atoms, 16 k-points, cell with vacuum) on 4 vCPUs (AMD EPYC), summing to 2.0 min.", "r²SCAN relaxation in a fixed cell (32 atoms, 12 k-points, cell with vacuum, 5 steps): 62 s on 4 vCPUs (Intel Xeon 6975P-C).", "r²SCAN relaxation in a fixed cell, 5 runs (cell with vacuum): from 27 s (48 atoms, 12 k-points, 5 steps) to 70 s (96 atoms, 8 k-points, 5 steps) on 16 vCPUs (AMD EPYC), summing to 3.8 min.", "r²SCAN single point with band energies, 3 runs (bands at 22 k-points, cell with vacuum): from 47 s (48 atoms, 16 k-points) to 2.4 min (96 atoms, 8 k-points) on 16 vCPUs (AMD EPYC), summing to 5.6 min.", "r²SCAN single point with band energies, 2 runs (16 atoms, bands at 1 k-point): 10 s (60 k-points) and 10 s (48 k-points) on 4 vCPUs (AMD EPYC).", "HSE06 single point, 4 runs: from 18 s (16 atoms, 60 k-points) to 2.3 min (64 atoms, 6 k-points, cell with vacuum) on 16 vCPUs (AMD EPYC), summing to 5.5 min.", "Together these used 27 vCPU-hours.", "These runs were for 7 cuts of its faces together."]}}